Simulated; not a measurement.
{"formula": "Tl3Tm2ScS6", "space_group": "C2/m", "property": "Bader charges", "method": {"name": "r²SCAN, with Bader's analysis of the density", "program": "our DFT code", "known_error": "In our tests on ten compounds of lanthanides with 4f in the core, our DFT code's charge on the lanthanide was 0.03 to 0.08 e higher than VASP's, and no other element's differed by more."}, "notes": ["A Bader charge is not an oxidation state: in a salt it's usually smaller, and in an alloy it also counts how the atoms share the space.", "Our own script averages the atoms' charges, and gives any maximum of the density on a bond between two like atoms of a non-metal or metalloid to those atoms.", "The values leave out spin–orbit coupling.", "The remaining notes are on the crystal's structure and ground state.", "Tm is calculated as trivalent, with its 4f electrons held in the core, so their moment and levels are left out. Its PAW file is pslibrary's, regenerated with an added f projector that was set by agreement with VASP.", "Tm's empty 4f level may really lie below the conduction band, and narrow the gap.", "The gap in r²SCAN is typically 20 to 30% too narrow, by our tests.", "With spin–orbit coupling a gap in r²SCAN is usually too narrow, so it needn't be nearer the real one than the gap without.", "The ground state's values with spin–orbit coupling are our DFT code's without it, plus the changes that VASP finds in r²SCAN, since our DFT code can't add it with our PAW files that hold 4f electrons in the core."], "caution": "The crystal's structure or ground state is in some doubt; see the notes after the results.", "structure": {"cell": {"a": 6.756, "b": 11.699, "c": 7.828, "beta": 106.75}, "sites": [["Tl", "2a", 0, 0, 0], ["Tl", "4g", 0, 0.3317, 0], ["Tm", "4h", 0, 0.1666, 0.5], ["Sc", "2d", 0, 0.5, 0.5], ["S", "4i", 0.2405, 0, 0.6945], ["S", "8j", 0.2262, 0.338, 0.6922]], "relaxed_in": "r²SCAN", "starting_structure": "a calculated one from the Alexandria database"}, "values": {"mean_charges_e": {"Tl": 0.62, "Tm": 1.97, "Sc": 1.89, "S": -1.28}, "mean_basin_volumes_Å3": {"Tl": 28.9, "Tm": 14.4, "Sc": 10.4, "S": 28.4}}, "ground_state": {"method": "r²SCAN", "program": "our DFT code", "energy_above_hull_meV_per_atom": 4, "magnetic_order_without_4f_moments": "none"}, "notes_on_the_results": {"notes": ["The remaining notes are on the crystal's structure and ground state.", "The ground state's band edges weren't searched for again with spin–orbit coupling, so its gap with that may be too wide."]}, "run_times": {"this_property": ["Our DFT code, r²SCAN single point with Bader charges (12 atoms, 180 k-points): 11 s on 16 vCPUs (Intel Xeon)."]}}